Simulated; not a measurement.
{"formula": "GaSe2", "space_group": "P1", "property": "point defect", "of": {"defect": "P on Se's site", "site": ["Se", "1a", 0.4973, 0.8919, 0.2387]}, "method": {"name": "HSE06 supercell at one k-point, with the atoms held where r²SCAN+rVV10 left them after a search in PBEsol, and corrected for its size", "program": "VASP 6.6.1, with our DFT code for the band gap and the permittivities, and pydefect 0.10.1 for the correction"}, "notes": ["Only the nearest neighbours are listed, so longer bonds may be left out."], "caution": "Some of these results are doubtful; see the notes after them.", "structure": {"cell": {"a": 3.849, "b": 6.041, "c": 6.901, "alpha": 69.54, "beta": 87.06, "gamma": 81.91}, "sites": [["Ga", "1a", 0, 0, 0], ["Ga", "1a", 0.324, 0.582, 0.739], ["Se", "1a", 0.1234, 0.9949, 0.6667], ["Se", "1a", 0.4014, 0.4863, 0.4292], ["Se", "1a", 0.4973, 0.8919, 0.2387], ["Se", "1a", 0.8427, 0.4184, 0.9709]], "relaxed_in": "r²SCAN+rVV10", "starting_structure": "a calculated one from the Alexandria database"}, "values": {"host_band_gap_eV": 1.6, "stable_charges": [0, -1], "transition_levels": [{"charges": "0/-1", "above_valence_band_eV": null, "below_conduction_band_eV": null}]}, "ground_state": {"method": "r²SCAN+rVV10", "program": "our DFT code", "energy_above_hull_meV_per_atom": 82, "magnetic_order": "none"}, "notes_on_the_results": {"notes": ["Charges from +1 to −1 were calculated, in a supercell of 48 atoms whose images lie 10.6 Å apart. There, at one mean-value k-point, away from Γ, VASP relaxed eleven defect structures with PBEsol, and then, with r²SCAN+rVV10, the best at each charge that the defect held. A relaxation stops, often at its first step in the second functional, once it is predicted to gain under 4 meV more in the first or 8 meV in the second, and that gain is counted. One that runs out of steps may have up to 50 meV left. The size correction (after Kumagai and Oba) uses a static permittivity of 8.3 to 17.6 by axis. Of three sites it is on the one that is lowest at a charge of −1, by 0.56 and 0.89 eV in PBEsol. Its other charges were started only there, and on another site its levels may differ. Of the four sites that Se has, only three were calculated.", "VASP then ran HSE06 on three of the defect's structures and on the perfect cell, with the atoms held. Those are the states that were stable in r²SCAN or might become so, and the hybrid hasn't tested any other charge. The valence-band top is the perfect cell's highest level, moved by r²SCAN's step from its k-point to the true top, and the gap of 1.6 eV is HSE06's by our DFT code.", "A carrier is widely spread in the hybrid. In so small a cell its exchange with itself and the size correction then make its level too deep, so that isn't settled. In our tests such acceptors came out 0.15 to 0.35 eV deeper than measured.", "As the Fermi level rises through the gap, the defect's charge goes from 0 to −1. (0/−1) isn't settled, and came out 0.31 eV above the valence-band top and 1.29 eV below the conduction-band bottom. No positive state was found to be stable in the gap (though +1 misses by under 0.01 eV).", "Counting from the valence-band top, the study from r²SCAN+rVV10's energies, in the same gap, has (0/−1) shallow, about 0.14 eV from the valence-band top by a hydrogen-like model.", "At a charge of −1, it has 1 Se at 2.27 Å and 2 Ga at 2.31 to 2.34 Å, where Se had 1 Se at 2.41 Å and 2 Ga at 2.45 to 2.48 Å. At a charge of 0, with one unpaired electron and 39% of the atoms' spin on two Se, it has 1 Se at 2.26 Å and 2 Ga at 2.34 Å, where Se had 1 Se at 2.41 Å and 2 Ga at 2.45 to 2.48 Å.", "At a charge of 0 a carrier has a wide orbital, which in so small a cell gains up to 0.11 eV too much by exchange with itself, so it may be bound that much less.", "The remaining notes are on the crystal's structure and ground state.", "At its size, the gap in r²SCAN+rVV10 is typically 20 to 40% too narrow, by our tests, and can be under half the real one."], "on_the_method": {"known_error": "Only two deep acceptors' levels were checked, which were 0.06 and 0.13 eV deeper than measured."}}, "run_times": {"this_property": ["Our DFT code, r²SCAN single point, 2 runs (6 atoms): 13 s (72 k-points) and 30 s (280 k-points) on 4 vCPUs (AMD EPYC).", "Our DFT code, r²SCAN single point with band energies, 3 runs (6 atoms, 72 k-points): from 17 s (bands at 75 k-points) to 27 s (bands at 216 k-points) on 4 vCPUs (AMD EPYC), summing to 66 s.", "Our DFT code, HSE06 single point with band energies (6 atoms, 112 k-points, bands at 4 k-points): 2.2 min on 16 vCPUs (AMD EPYC).", "Our DFT code, r²SCAN single point with band energies (6 atoms, 144 k-points, bands at 4 k-points): 24 s on 4 vCPUs (Intel Xeon).", "Our DFT code, r²SCAN DFPT Γ-point phonons, permittivity and Born charges with their ground state (6 atoms, 160 k-points, 576-point k-mesh for the density and further k-points of its own for the field's response): 1.9 min on 16 vCPUs (AMD EPYC).", "pydefect, finite-size charge corrections, 12 runs: 2 to 3 s each on 4 vCPUs (AMD EPYC), summing to 25 s.", "Its runs, timed or not, include those on the perfect crystal, and the semilocal search for the defect's structures."]}}